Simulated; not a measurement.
{"material": "Al0.67Sc0.33N with La on 16.7% of the cation sites, as a (0001) film at +1% biaxial strain", "series": ["Wurtzites with 8 La on cation sites, in a cell of 48 formula units, as a film at +1% strain: the host changes", "Al0.67Sc0.33N with 8 X on cation sites, in a cell of 48 formula units, as a film at +1% strain: the element X changes", "Al0.67Sc0.33N with n La on cation sites, in a cell of 48 formula units, as a film at +1% strain: the number n changes", "Al0.67Sc0.33N with 8 La on cation sites, in a cell of 48 formula units, as a film: the strain changes"], "method": "Plane-wave PAW DFT in our DFT code, with static nuclei, in a neutral periodic cell of 48 formula units, Al24Sc16La8N48. Structures were searched with the learned potential PET-MAD, which also proposed the steps, and relaxed on r²SCAN+rVV10's forces at the k-point (¼, ¼, ¼). Values in r²SCAN, PBEsol and LDA are each relaxed again in that functional, on its own lattice, and HSE06's are single points on the r²SCAN+rVV10 structures. Energies, gaps and charges are taken on four k-points that include Γ, after a search for lower electronic states, which also tries spin in the main method, and in the others if the gap is narrow. A gap is between the last filled and the first empty level there, a defect's included. The smooth cutoff is centred at 570 eV, or 510 eV in HSE06. The film is a bulk cell with no surfaces, whose plane is held at this strain from the same composition's stress-free wurtzite phase (positive is tensile). Its height is free. The cations are in one fixed quasi-random arrangement. Coordinations are Hoppe's effective ones, with their weighted bond lengths. The layered structure is the wurtzite's own cell, relaxed with each column's mean buckling held at zero, so it needn't be a minimum. Two cells' levels are lined up by the mean electrostatic potential at their N atoms. There is no vibrational, surface or interface energy.", "known_errors": ["The checks against measurements give mean differences, for r²SCAN+rVV10 unless another method is named. Our marks were set beforehand. A value's is in brackets, and changes between compositions or stresses have to be within 50% of their size, with 80% going the right way.", "The lattice constant a, against AlScN and GaScN films: 0.8% off on 13 values (mark 1%); the changes are 31% off; 9 of 9 go the right way. This met our marks.", "The ratio c/a, against AlScN, AlBN, GaScN and ZnMgO films: 0.9% off on 20 values (mark 1.5%); the changes are 33% off; 12 of 12 go the right way. This met our marks.", "The HSE06 gap, against AlScN, AlBN, AlYN and ZnMgO films: 12% off on 13 values (mark 10%); the changes are 39% off; 7 of 8 go the right way. This missed our marks.", "The dopant's share past which rock salt is lower than wurtzite, against where it first appears in films: 33% off on 4 values (mark 25%). This missed our marks. It's 49% against 35 to 40% in AlScN, 37% against 58% in ZnMgO, and 19% against 30% in AlCrN.", "Other dopants weren't checked, nor the effects of vacancies or strain.", "VASP's r²SCAN+rVV10 differs by 1% on 7 energies (of 339 meV per formula unit on average).", "In undoped crystals, on 33 energies (of 350 meV per formula unit on average), the differences from the RPA are 3% for r²SCAN+rVV10, 5% for r²SCAN, 9% for PBEsol, 6% for LDA and 4% for HSE06.", "A doped cell's stress-free phases are searched twice, the second time harder. So a lower form may remain.", "Another quasi-random arrangement of the dopants changed 36 energies between phases by 5% on average, and 27 meV per formula unit at most."], "energy_over_the_wurtzite_phase_meV_per_formula_unit": {"layered hexagonal (held flat)": {"r²SCAN+rVV10": 213.1, "r²SCAN": 219.0, "PBEsol": 177.1, "LDA": 176.6, "HSE06": 216.5, "methods_agree_on_the_sign": "yes"}}, "lowest_of_these": {"r²SCAN+rVV10": "wurtzite", "r²SCAN": "wurtzite", "PBEsol": "wurtzite", "LDA": "wurtzite", "HSE06": "wurtzite"}, "changes": {"from": "Al0.67Sc0.33N with La on 16.7% of the cation sites, as a (0001) film at 0% biaxial strain", "the layered hexagonal (held flat) phase's energy over the wurtzite phase's, in meV per formula unit": {"r²SCAN+rVV10": -40.1, "r²SCAN": -37.9, "PBEsol": -37.9, "HSE06": -38.7, "methods_agree_on_the_sign": "yes among these, but there is no value in LDA", "note": "The other case's record lists a doubt on this."}, "the wurtzite phase's gap, in eV": {"r²SCAN+rVV10": -0.04, "r²SCAN": -0.04, "PBEsol": -0.04, "LDA": -0.04, "HSE06": -0.04, "methods_agree_on_the_sign": "yes"}, "the wurtzite phase's last filled and first empty levels, in eV": {"HSE06": [0.0, -0.05]}}, "phases": {"wurtzite": {"search": "PET-MAD relaxed 17 starts, of which 17 kept this phase, and r²SCAN+rVV10 refined 2.", "r²SCAN+rVV10": {"a_A": 3.451, "c_A": 5.099, "c_over_a": 1.477, "mean_u": 0.4051, "least_and_most_buckling_of_a_column_A": [0.17, 0.69], "volume_per_cation_site_A3": 26.29, "by_element": {"Al": {"coordination": 3.9, "bond_A": 1.927, "bader_charge_e": 2.48}, "Sc": {"coordination": 4.1, "bond_A": 2.12, "bader_charge_e": 1.88}, "La": {"coordination": 4.2, "bond_A": 2.385, "bader_charge_e": 1.81}, "N": {"coordination": 3.4, "bond_A": 1.998, "bader_charge_e": -2.17}}, "mean_stress_in_the_plane_GPa": 1.9}, "r²SCAN": {"a_A": 3.457, "c_A": 5.115}, "PBEsol": {"a_A": 3.454, "c_A": 5.063}, "LDA": {"a_A": 3.426, "c_A": 5.014}, "gap_eV": {"r²SCAN+rVV10": 2.44, "r²SCAN": 2.46, "PBEsol": 2.06, "LDA": 2.08, "HSE06": 3.2}}, "layered hexagonal (held flat)": {"r²SCAN+rVV10": {"a_A": 3.451, "c_A": 4.768, "c_over_a": 1.382, "mean_u": 0.5, "least_and_most_buckling_of_a_column_A": [0.0, 0.0], "volume_per_cation_site_A3": 24.59, "by_element": {"Al": {"coordination": 3.6, "bond_A": 1.897, "bader_charge_e": 2.48}, "Sc": {"coordination": 4.3, "bond_A": 2.104, "bader_charge_e": 1.87}, "La": {"coordination": 4.3, "bond_A": 2.356, "bader_charge_e": 1.77}, "N": {"coordination": 3.3, "bond_A": 1.972, "bader_charge_e": -2.16}}, "mean_stress_in_the_plane_GPa": -10.3}, "r²SCAN": {"a_A": 3.457, "c_A": 4.809}, "PBEsol": {"a_A": 3.454, "c_A": 4.704}, "LDA": {"a_A": 3.426, "c_A": 4.646}, "gap_eV": {"r²SCAN+rVV10": 1.52, "r²SCAN": 1.56, "PBEsol": 1.13, "LDA": 1.11, "HSE06": 2.11}, "last_filled_and_first_empty_levels'_shifts_from_the_wurtzite_phase_eV": {"HSE06": [0.56, -0.52]}}}, "r²SCAN+rVV10_structure_of_the_wurtzite_phase": {"cell_A": [[10.353, 0.0, 0.0], [0.0, 11.954, 0.0], [0.0, 0.0, 10.197]], "fractional_positions": {"Al": "0.0019 0.0075 0.0067; 0.1666 0.2359 0.0177; 0.9888 0.1477 0.2468; 0.9945 0.9968 0.4999; 0.9969 0.1449 0.7558; 0.1626 0.9311 0.2528; 0.0259 0.5059 0.5144; 0.0019 0.6780 0.7743; 0.1567 0.9251 0.7575; 0.3474 0.1624 0.2548; 0.5009 0.4000 0.2741; 0.5152 0.2469 0.4966; 0.3515 0.5011 0.0172; 0.4920 0.7574 0.0134; 0.4985 0.9278 0.2517; 0.4797 0.7606 0.4958; 0.4914 0.9176 0.7614; 0.8461 0.2367 0.0043; 0.6703 0.1740 0.2428; 0.8416 0.2304 0.4999; 0.6737 0.1550 0.7620; 0.8323 0.9296 0.2473; 0.6329 0.5045 0.4639; 0.8410 0.9244 0.7738", "Sc": "0.1807 0.4127 0.2259; 0.0075 0.4889 0.9990; 0.1700 0.7638 0.9832; 0.1541 0.7642 0.5159; 0.3251 0.9998 0.0036; 0.4916 0.2520 0.9864; 0.3331 0.9937 0.4873; 0.3309 0.1543 0.7410; 0.5068 0.4083 0.7059; 0.3343 0.6871 0.2392; 0.3428 0.5231 0.4753; 0.3309 0.6807 0.7481; 0.6646 0.0045 0.9895; 0.8518 0.3901 0.2821; 0.8288 0.7650 0.9921; 0.6473 0.6802 0.2363", "La": "0.1529 0.2493 0.4744; 0.1981 0.4127 0.7635; 0.0005 0.6742 0.2414; 0.6687 0.0181 0.5008; 0.8466 0.3957 0.7192; 0.6686 0.4741 0.0316; 0.8126 0.7475 0.5144; 0.6415 0.6586 0.7590", "N": "0.0001 0.9979 0.1912; 0.1672 0.2261 0.2099; 0.9696 0.1398 0.4298; 0.1752 0.4447 0.4409; 0.9963 0.9915 0.6940; 0.1489 0.2223 0.7038; 0.0044 0.1630 0.9493; 0.1915 0.4057 0.0037; 0.9991 0.4809 0.1970; 0.1801 0.7850 0.1844; 0.0031 0.6568 0.4722; 0.1492 0.9302 0.4397; 0.0226 0.5288 0.7115; 0.1525 0.7658 0.7305; 0.0003 0.6671 0.9673; 0.1505 0.9355 0.9412; 0.3342 0.0069 0.2136; 0.5015 0.2529 0.1955; 0.3712 0.1616 0.4421; 0.4911 0.4003 0.4592; 0.3271 0.9859 0.7042; 0.5219 0.2277 0.6875; 0.3206 0.1681 0.9483; 0.4771 0.4182 0.9198; 0.3710 0.5015 0.2059; 0.4912 0.7794 0.1933; 0.3212 0.6968 0.4465; 0.4958 0.9065 0.4341; 0.3606 0.5246 0.6766; 0.4846 0.7774 0.6816; 0.3461 0.6601 0.9623; 0.4882 0.9047 0.9459; 0.6611 0.0122 0.2110; 0.8383 0.2277 0.1881; 0.6772 0.2073 0.4240; 0.9075 0.3812 0.4787; 0.6630 0.9919 0.7455; 0.8327 0.1953 0.6825; 0.6779 0.1789 0.9456; 0.8544 0.3889 0.9548; 0.6699 0.4785 0.2720; 0.8089 0.7769 0.2036; 0.6108 0.6597 0.4445; 0.8520 0.9200 0.4319; 0.6682 0.4910 0.6465; 0.8438 0.7639 0.7569; 0.6494 0.6717 0.9984; 0.8463 0.9387 0.9569"}}, "run_times": ["one phase's search with PET-MAD, and its r²SCAN+rVV10 relaxations in our DFT code, 2 runs (96 atoms): 278 to 316 s each on 8 vCPUs (AMD EPYC).", "one phase's r²SCAN+rVV10 relaxations in our DFT code as a clamped film, with starts and steps from PET-MAD (96 atoms): 193 s on 8 vCPUs (AMD EPYC).", "one route's r²SCAN+rVV10 relaxations and elastic bands in our DFT code, with starts and steps from PET-MAD (96 atoms): 1,554 s on 8 vCPUs (Intel Xeon).", "r²SCAN+rVV10 single points in our DFT code, with a search for lower electronic states and Bader charges (96 atoms): 650 s on 8 vCPUs (AMD EPYC).", "the phases, bands and saddle relaxed again in r²SCAN, in our DFT code, with steps from PET-MAD (96 atoms): 1,352 s on 8 vCPUs (Intel Xeon).", "r²SCAN single points in our DFT code, with a search for lower electronic states (96 atoms): 410 s on 8 vCPUs (Intel Xeon).", "the phases, bands and saddle relaxed again in PBEsol, in our DFT code, with steps from PET-MAD (96 atoms): 1,459 s on 8 vCPUs (Intel Xeon).", "PBEsol single points in our DFT code, with a search for lower electronic states (96 atoms): 87 s on 8 vCPUs (Intel Xeon).", "the phases, bands and saddle relaxed again in LDA, in our DFT code, with steps from PET-MAD (96 atoms): 927 s on 8 vCPUs (AMD EPYC).", "LDA single points in our DFT code, with a search for lower electronic states (96 atoms): 99 s on 8 vCPUs (Intel Xeon).", "HSE06 single points in our DFT code, with a search for lower electronic states (96 atoms): 2,197 s on 16 vCPUs (AMD EPYC)."]}